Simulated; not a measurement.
{"material": "amorphous SiO₂/largely crystalline HfO₂ with an oxide layer of 75% Lu and 25% Ba", "family": "dipole layers between amorphous silica and largely crystalline hafnia", "design": {"dopant": "Lu", "codopant": "Ba", "share": 25}, "added_cations_1e14_per_cm2": {"Ba": 1.81, "Lu": 5.44}, "method": "Learned potentials made this structure. NEP89 quenched the two films, and PET-MAD relaxed them, and then, with every mass set to 25 u, melted the middle of the stack at 5000 K, held it at 3200 K for 4.5 ps, cooled it to 1400 K in 9 ps and then to 100 K, and relaxed it. r²SCAN at 500 eV (PAW, Γ point, dipole correction) then relaxed it for up to 12 steps, towards 0.12 eV/Å. Atoms tagged 0 stayed where the potentials put them, and those tagged 2 moved as one body. The undoped stacks' and crystalline oxides' values were calculated beforehand in the DFT code, with the same PAW files. A threshold shift is the vacuum step of a blank, which is the same stack with a layer of HfO₂, less this stack's.", "check_against_measurements": "This method missed its check: for six elements, differences between mean shifts were 0.32 V off, where 0.25 was allowed and predicting no change gives 0.44. That supports a large change's direction, and not its size. The other quantities are unchecked. No measured shift was compared for Ba. No measured shift was compared for Lu.", "limits": "There is no silicon channel, gate metal or fixed charge, and the layer was put at the interface by hand. The potentials have no explicit long-range electrostatics. PET-MAD's energies favour large dipoles more than r²SCAN's do, so it probably exaggerates differences between layers. The slab's free faces can set its gap. The melt's height is fixed by an assumed volume for each oxide, which the added thickness mostly repeats.", "note": "This is one small glass. Its step scatters from glass to glass by 0.6 to 1.2 V, depending on the layer, so only the mean of many is a prediction. A state's shares are as the DFT code divides it among the atoms, and another division would give other shares.", "zero_of_the_shifts": "The blank only adds HfO₂ to HfO₂, which should shift nothing, yet its vacuum step lies 0.26 ± 0.05 V from that of the stack with no layer, for an unknown cause. So the zero of these shifts is unsure by about that much, and those from the blank were mostly more negative than the measured ones.", "threshold_shift_of_all_cells_V": {"mean": -0.548, "standard_error": 0.073, "cells": 128, "mean_from_the_stack_with_no_layer": -0.284}, "r2SCAN": {"vacuum_step_hafnia_less_silica_eV": -1.778, "slab_gap_eV": 3.716, "highest_filled_state_shares": {"O": 0.9, "Si": 0.04, "Hf": 0.0, "Ba": 0.0, "Lu": 0.06}, "lowest_empty_state_shares": {"O": 0.46, "Si": 0.0, "Hf": 0.53, "Ba": 0.01, "Lu": 0.0}, "threshold_shift_V": 0.809, "largest_force_left_eV_per_angstrom": 0.053, "dopants": {"Ba": {"effective_coordination_number": 6.35, "oxygen_bond_angstrom": 2.766, "share_of_its_oxygens_on_Si": 0.6, "share_of_its_oxygens_on_Hf": 0.53}, "Lu": {"effective_coordination_number": 5.19, "oxygen_bond_angstrom": 2.205, "share_of_its_oxygens_on_Si": 0.71, "share_of_its_oxygens_on_Hf": 0.54}}, "Si_O_Si_bridges": 38, "oxygens_on_one_Si": 20, "O_O_bonds": 0}, "structure_from_the_learned_potentials": {"cell_angstrom": [10.5, 10.5, 30.0], "elements": "O O O Si O O Si O O Si Si Si O O Si Si O Si O Si O Si Si Si O O Si O Si O O O Si Si O O Si O O Si O O Si O O O O O O O O O O Si O Si Si O O Si O O O O O O O O Si O O O O Hf Hf O O O O O O O O Hf Hf O O Hf O O O Hf O O O O Hf Hf O O O O Hf O Hf O O O Hf O Hf Hf O O O O O Hf Hf Hf O O O Hf Hf O O Hf O Hf O O O Hf O Hf O O O O Hf O Hf O O Ba O O O O O Lu Lu O Lu Lu Ba Lu Lu O O O O", "tags": "0110111100111100010000100000110111010111101111010000110011100111100010102121122122212112121111111122221112222122121112211221221112222211211222111111111111111111111", "positions_angstrom": [[9.99, 1.163, 5.679], [4.602, 1.254, 14.024], [7.731, 7.891, 18.5], [6.334, 0.602, 7.469], [10.182, 7.921, 9.613], [2.256, 0.71, 18.924], [9.516, 4.203, 11.084], [6.27, 0.699, 11.541], [8.33, 4.993, 8.172], [7.31, 4.896, 9.436], [0.958, 3.075, 9.106], [5.663, 7.525, 10.041], [6.41, 8.749, 10.792], [10.474, 4.162, 9.803], [10.016, 8.405, 8.06], [2.273, 7.023, 7.289], [2.165, 5.665, 6.391], [8.138, 0.465, 16.94], [5.89, 4.426, 8.756], [10.462, 2.546, 6.469], [2.137, 4.033, 8.461], [7.879, 7.685, 6.246], [6.412, 3.495, 14.035], [8.198, 4.75, 6.555], [9.816, 9.944, 7.559], [5.176, 10.099, 6.917], [4.969, 8.501, 7.139], [7.59, 0.715, 6.451], [3.656, 4.304, 13.907], [9.623, 5.797, 11.506], [8.616, 7.689, 7.684], [4.436, 6.252, 17.143], [9.699, 9.799, 12.048], [10.417, 7.117, 10.986], [2.608, 6.528, 8.814], [7.951, 4.021, 10.613], [9.007, 10.452, 6.234], [9.007, 10.352, 13.399], [4.308, 6.974, 10.823], [7.058, 10.214, 10.477], [0.749, 10.289, 11.807], [3.49, 7.952, 6.695], [3.57, 7.57, 17.082], [9.957, 8.173, 12.142], [8.662, 10.169, 10.829], [5.057, 3.804, 13.204], [8.546, 9.016, 5.482], [9.962, 3.114, 12.169], [6.987, 0.029, 8.834], [0.841, 7.789, 7.339], [8.214, 6.169, 5.712], [1.482, 3.083, 6.108], [6.813, 6.381, 9.956], [5.84, 0.712, 13.148], [6.249, 7.796, 6.401], [5.566, 3.624, 7.357], [2.773, 7.25, 10.263], [6.033, 9.701, 13.758], [1.603, 2.085, 10.121], [2.477, 4.132, 6.876], [10.492, 2.224, 8.051], [6.944, 1.936, 13.721], [3.189, 0.484, 11.877], [2.502, 8.851, 10.334], [7.799, 4.308, 13.694], [5.664, 2.043, 7.669], [4.088, 3.887, 6.728], [4.992, 8.235, 8.728], [2.36, 9.647, 11.779], [6.736, 4.058, 6.308], [1.497, 6.656, 11.154], [9.41, 3.754, 6.125], [3.631, 0.431, 22.504], [8.996, 0.317, 20.412], [2.219, 5.687, 22.989], [5.44, 4.111, 19.246], [2.63, 9.246, 20.878], [8.839, 2.189, 24.468], [8.841, 9.185, 24.47], [4.867, 2.149, 20.681], [1.104, 0.438, 22.703], [6.355, 3.939, 22.704], [0.782, 9.188, 24.515], [7.69, 5.833, 15.121], [10.135, 0.437, 24.096], [2.734, 5.647, 20.815], [3.353, 3.792, 15.477], [2.22, 9.187, 22.989], [0.563, 2.209, 17.223], [8.84, 5.689, 24.471], [2.317, 3.643, 13.282], [8.904, 3.783, 20.31], [7.66, 2.11, 20.872], [8.405, 1.932, 16.268], [8.213, 5.674, 20.693], [6.351, 7.288, 14.931], [3.31, 7.49, 20.256], [6.247, 2.15, 19.186], [8.883, 7.432, 22.511], [3.59, 9.185, 24.462], [8.883, 0.433, 22.512], [0.781, 2.188, 24.516], [1.651, 2.512, 15.444], [7.539, 9.241, 20.868], [9.372, 3.602, 17.15], [6.356, 0.44, 22.703], [3.63, 3.935, 22.505], [1.102, 3.937, 22.701], [4.883, 7.437, 24.09], [10.364, 4.136, 18.942], [7.471, 9.189, 22.996], [2.218, 2.189, 22.988], [9.979, 9.137, 19.935], [6.029, 2.188, 24.517], [7.92, 3.297, 18.64], [10.345, 3.747, 15.296], [6.17, 4.125, 15.519], [4.882, 0.437, 24.089], [10.135, 3.937, 24.095], [1.3, 2.49, 19.07], [2.867, 3.686, 18.619], [1.104, 7.437, 22.702], [6.356, 7.439, 22.705], [3.822, 3.902, 20.383], [4.883, 3.937, 24.09], [6.03, 5.687, 24.518], [4.573, 8.918, 17.064], [6.094, 9.008, 18.457], [7.957, 0.547, 18.595], [7.47, 2.189, 22.995], [3.588, 2.186, 24.459], [3.59, 5.689, 24.46], [0.783, 5.686, 24.515], [10.135, 7.437, 24.095], [2.692, 8.593, 12.96], [8.6, 7.674, 20.218], [3.632, 7.433, 22.504], [2.402, 2.326, 20.887], [10.187, 1.918, 20.259], [8.88, 3.936, 22.512], [7.47, 5.688, 22.997], [6.029, 9.19, 24.517], [3.579, 0.547, 20.376], [5.302, 0.135, 19.33], [2.757, 7.816, 15.694], [1.084, 9.683, 17.203], [5.11, 7.797, 19.68], [9.2, 9.925, 16.345], [3.64, 5.904, 13.822], [8.521, 5.316, 16.79], [5.368, 2.079, 17.386], [4.346, 7.846, 14.117], [9.239, 2.26, 13.995], [6.737, 10.182, 16.554], [1.704, 1.933, 12.131], [7.886, 8.979, 14.772], [0.956, 6.385, 14.01], [4.704, 4.193, 17.157], [4.673, 0.596, 16.036], [9.037, 7.186, 14.665], [2.641, 0.935, 16.092], [2.565, 7.696, 18.377], [0.72, 1.486, 14.079]]}, "structure_after_r2SCAN": {"cell_angstrom": [10.5, 10.5, 30.0], "elements": "O O O Si O O Si O O Si Si Si O O Si Si O Si O Si O Si Si Si O O Si O Si O O O Si Si O O Si O O Si O O Si O O O O O O O O O O Si O Si Si O O Si O O O O O O O O Si O O O O Hf Hf O O O O O O O O Hf Hf O O Hf O O O Hf O O O O Hf Hf O O O O Hf O Hf O O O Hf O Hf Hf O O O O O Hf Hf Hf O O O Hf Hf O O Hf O Hf O O O Hf O Hf O O O O Hf O Hf O O Ba O O O O O Lu Lu O Lu Lu Ba Lu Lu O O O O", "tags": "0110111100111100010000100000110111010111101111010000110011100111100010102121122122212112121111111122221112222122121112211221221112222211211222111111111111111111111", "positions_angstrom": [[9.99, 1.163, 5.679], [4.826, 1.462, 13.975], [8.188, 8.172, 18.483], [6.334, 0.602, 7.469], [10.203, 7.952, 9.611], [2.713, 0.999, 18.871], [9.561, 4.258, 11.07], [6.399, 0.783, 11.514], [8.33, 4.993, 8.172], [7.31, 4.896, 9.436], [0.951, 3.088, 9.097], [5.684, 7.549, 10.038], [6.421, 8.786, 10.801], [10.478, 4.203, 9.76], [10.016, 8.405, 8.06], [2.273, 7.023, 7.289], [2.165, 5.665, 6.391], [8.54, 0.688, 16.905], [5.89, 4.426, 8.756], [10.462, 2.546, 6.469], [2.137, 4.033, 8.461], [7.879, 7.685, 6.246], [6.687, 3.669, 13.958], [8.198, 4.75, 6.555], [9.816, 9.944, 7.559], [5.176, 10.099, 6.917], [4.969, 8.501, 7.139], [7.59, 0.715, 6.451], [3.923, 4.466, 13.85], [9.65, 5.853, 11.487], [8.616, 7.689, 7.684], [4.863, 6.5, 17.117], [9.808, 9.876, 11.994], [10.455, 7.163, 10.985], [2.608, 6.528, 8.814], [7.987, 4.049, 10.622], [9.007, 10.452, 6.234], [9.187, 10.492, 13.352], [4.332, 7.001, 10.826], [7.113, 10.236, 10.463], [0.856, 10.362, 11.75], [3.49, 7.952, 6.695], [4.021, 7.836, 17.058], [10.044, 8.25, 12.129], [8.721, 10.17, 10.797], [5.332, 4.001, 13.139], [8.546, 9.016, 5.482], [10.106, 3.185, 12.13], [6.987, 0.029, 8.834], [0.841, 7.789, 7.339], [8.214, 6.169, 5.712], [1.482, 3.083, 6.108], [6.822, 6.394, 9.949], [6.061, 0.884, 13.127], [6.249, 7.796, 6.401], [5.566, 3.624, 7.357], [2.803, 7.274, 10.247], [6.254, 9.902, 13.807], [1.602, 2.1, 10.108], [2.477, 4.132, 6.876], [10.492, 2.224, 8.051], [7.192, 2.096, 13.662], [3.324, 0.505, 11.811], [2.547, 8.879, 10.279], [8.075, 4.475, 13.614], [5.664, 2.043, 7.669], [4.088, 3.887, 6.728], [4.992, 8.235, 8.728], [2.446, 9.696, 11.714], [6.736, 4.058, 6.308], [1.537, 6.699, 11.161], [9.41, 3.754, 6.125], [4.134, 0.734, 22.467], [9.456, 0.621, 20.372], [2.721, 5.99, 22.952], [5.865, 4.392, 19.181], [3.099, 9.549, 20.843], [9.342, 2.492, 24.431], [9.344, 9.488, 24.432], [5.308, 2.456, 20.643], [1.606, 0.741, 22.666], [6.857, 4.242, 22.667], [1.284, 9.491, 24.478], [7.956, 6.011, 15.023], [10.638, 0.74, 24.058], [3.189, 5.945, 20.792], [3.653, 4.009, 15.439], [2.722, 9.49, 22.952], [0.947, 2.444, 17.184], [9.343, 5.992, 24.434], [2.609, 3.711, 13.264], [9.358, 4.073, 20.249], [8.12, 2.394, 20.835], [8.759, 2.163, 16.238], [8.694, 5.968, 20.67], [6.606, 7.452, 14.818], [3.749, 7.785, 20.22], [6.671, 2.438, 19.142], [9.386, 7.735, 22.474], [4.092, 9.488, 24.425], [9.386, 0.736, 22.475], [1.284, 2.491, 24.479], [1.974, 2.688, 15.35], [8.021, 9.534, 20.831], [9.753, 3.848, 17.087], [6.858, 0.743, 22.666], [4.133, 4.238, 22.468], [1.605, 4.24, 22.664], [5.386, 7.74, 24.053], [10.783, 4.43, 18.858], [7.974, 9.492, 22.959], [2.72, 2.492, 22.951], [10.449, 9.446, 19.894], [6.532, 2.491, 24.48], [8.35, 3.561, 18.611], [10.694, 3.928, 15.221], [6.458, 4.289, 15.446], [5.385, 0.74, 24.052], [10.638, 4.24, 24.058], [1.738, 2.763, 18.997], [3.278, 3.992, 18.576], [1.607, 7.74, 22.665], [6.859, 7.742, 22.668], [4.261, 4.198, 20.334], [5.386, 4.24, 24.052], [6.532, 5.99, 24.48], [4.993, 9.191, 17.134], [6.539, 9.283, 18.491], [8.402, 0.806, 18.559], [7.972, 2.492, 22.958], [4.091, 2.489, 24.422], [4.093, 5.992, 24.423], [1.286, 5.989, 24.478], [10.638, 7.74, 24.057], [2.779, 8.651, 12.905], [9.085, 7.971, 20.177], [4.135, 7.736, 22.467], [2.846, 2.63, 20.84], [10.646, 2.219, 20.215], [9.383, 4.239, 22.475], [7.973, 5.991, 22.96], [6.532, 9.493, 24.479], [4.025, 0.846, 20.334], [5.766, 0.407, 19.367], [3.221, 8.101, 15.663], [1.48, 9.924, 17.165], [5.558, 8.054, 19.689], [9.583, 10.148, 16.282], [3.854, 6.062, 13.742], [8.82, 5.498, 16.684], [5.717, 2.304, 17.381], [4.601, 8.013, 13.968], [9.502, 2.37, 13.994], [7.123, 10.419, 16.55], [1.904, 2.014, 12.102], [8.139, 9.163, 14.783], [1.216, 6.605, 14.002], [5.03, 4.421, 17.106], [5.028, 0.802, 16.011], [9.302, 7.382, 14.654], [2.995, 1.147, 16.049], [2.993, 7.947, 18.346], [0.98, 1.598, 14.068]]}, "run_times": ["melt and quench of 2 cells with the learned potential PET-MAD, 64 runs (163 atoms): 1,997 to 6,034 s each on 4 vCPUs (AMD EPYC, Intel Xeon).", "r²SCAN relaxation, 128 runs (163 atoms): 150 to 2,032 s each on 16 vCPUs (AMD EPYC, Intel Xeon).", "HSE06 single point, 4 runs (163 atoms): 460 to 1,134 s each on 16 vCPUs (AMD EPYC, Intel Xeon)."]}